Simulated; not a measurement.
{"formula": "MnAuTe4", "space_group": "P2/m", "property": "magnetic moments under pressure", "method": {"name": "r²SCAN+rVV10, from cells of slightly less and more volume with the shape and atoms relaxed, at 0 K", "program": "dft", "known_error": "In our tests of r²SCAN on three strongly magnetic metals, the net moment's fall with pressure was within 12% of the measured one in two of them, but three times too small in YFe₂, and in 29 crystals whose d ln m/d ln V was 1 or more, another meta-GGA found no magnetic order in half, and typically differed by a factor of two in the rest."}, "notes": ["The values leave out spin–orbit coupling.", "The remaining notes are on the crystal's structure and ground state.", "r²SCAN+rVV10 can give a metal moments that are too large, or that the real one lacks, and can choose the wrong order."], "structure": {"cell": {"a": 5.497, "b": 4.067, "c": 7.427, "beta": 90.36}, "sites": [["Mn", "1a", 0, 0, 0], ["Au", "1f", 0, 0.5, 0.5], ["Te", "2m", 0.2336, 0, 0.3365], ["Te", "2n", 0.3091, 0.5, 0.873]], "relaxed_in": "r²SCAN+rVV10", "starting_structure": "a calculated one, made by putting other elements into a structure from the Materials Project or the Crystallography Open Database and relaxing it with the learned potential PET-OMat"}, "values": {"log_moment_slope_with_log_volume": 0.27, "hydrostatic_bulk_modulus_GPa": 30.0}, "ground_state": {"method": "r²SCAN+rVV10", "program": "dft", "energy_above_hull_meV_per_atom": 13, "magnetic_order": "ferromagnetic"}, "notes_on_the_results": {"notes": ["With 2% less and more volume (steps of 0.02 in ln V), and the shape and atoms relaxed, in the same magnetic order, the pressure changes by +0.66 and −0.54 GPa, which is a bulk modulus of 30.0 GPa. Each 1% of volume changes a by 0.48%, b by 0.09% and c by 0.43%, and the angles too.", "The integral of the spin density's size, which is 0.80 μB per atom, changes by −0.54% when squeezed and by +0.55% when stretched, so d ln m/d ln V is 0.27. The net moment changes by +0.003 and +0.006 μB per formula unit."]}, "run_times": {"this_property": ["r²SCAN+rVV10 relaxation in a fixed cell, 9 runs (6 atoms, 540 k-points, spin-polarised): from 36 s (1 step) to 75 s (5 steps) on 16 vCPUs (Intel Xeon), summing to 8.7 min."]}}